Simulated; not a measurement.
{"formula": "BaHf(PO4)2", "space_group": "C2/m", "property": "electronic permittivity and Born charges", "method": {"name": "HSE06 perturbation theory, with the ions held, on the structure from r²SCAN", "program": "dft", "known_error": "In our tests of HSE06 on 19 crystals without moments, the electronic permittivity was typically 2% from the measured one, and at worst 35% too low."}, "notes": ["The indices and the reflectance, at normal incidence, hold well below the gap and above the vibrations, and the polarisability is by Clausius and Mossotti's relation. A single permittivity is a mean over directions, and the single index and the reflectance follow from the mean electronic permittivity. The principal indices are listed lowest first, and the birefringence is their spread.", "Tensors have x along a and y in the plane of a and b, and a Born tensor is that of the atom at its site's listed position, with a row for each direction of the field. An element's sites are numbered in the structure's order.", "The structure's stability wasn't tested in HSE06.", "The values leave out spin–orbit coupling.", "The remaining notes are on the crystal's structure and ground state.", "The gap in r²SCAN is typically 20 to 30% too narrow, by our tests."], "values": {"electronic_permittivity": 2.72, "refractive_index": 1.65, "principal_refractive_indices": [1.642, 1.648, 1.661], "birefringence": 0.019, "reflectance_below_the_gap": 0.06, "electronic_polarisability_Å3_per_formula_unit": 15.6, "electronic_permittivity_tensor": [[2.72, 0, 0.03], [0, 2.72, 0], [0.03, 0, 2.73]], "born_charges_e": [{"site": "Ba", "mean": 2.7, "tensor": [[2.49, 0, 0.09], [0, 2.5, 0], [-0.14, 0, 3.11]]}, {"site": "Hf", "mean": 5.21, "tensor": [[5.61, 0, -0.61], [0, 5.12, 0], [0.7, 0, 4.9]]}, {"site": "P", "mean": 3.86, "tensor": [[3.88, 0, 0.47], [0, 4.14, 0], [-0.18, 0, 3.56]]}, {"site": "O1", "mean": -2.02, "tensor": [[-3.26, 0, -1.23], [0, -1.13, 0], [-1.07, 0, -1.67]]}, {"site": "O2", "mean": -1.69, "tensor": [[-1.6, 0, 0.22], [0, -1.38, 0], [0.44, 0, -2.1]]}, {"site": "O3", "mean": -2.05, "tensor": [[-1.54, -0.9, 0.4], [-0.86, -2.72, 0.76], [0.27, 0.52, -1.89]]}]}, "structure": {"cell": {"a": 8.556, "b": 5.311, "c": 7.891, "beta": 93.41}, "sites": [["Ba", "2a", 0, 0, 0], ["Hf", "2c", 0, 0, 0.5], ["P", "4i", 0.3632, 0, 0.7193], ["O", "4i", 0.2277, 0, 0.5836], ["O", "4i", 0.3131, 0, 0.8996], ["O", "8j", 0.0356, 0.2636, 0.3112]], "relaxed_in": "r²SCAN", "starting_structure": "a calculated one from the Materials Project"}, "ground_state": {"method": "r²SCAN", "program": "dft", "energy_above_hull_meV_per_atom": 0, "magnetic_order": "none"}, "run_times": {"this_property": ["HSE06 single point (12 atoms, 18 k-points): 38 s on 16 vCPUs (Intel Xeon).", "HSE06 DFPT permittivity and Born charges with their ground state (12 atoms, 18 k-points): 4.2 min on 16 vCPUs (Intel Xeon).", "Together these used 77 vCPU-minutes."]}}